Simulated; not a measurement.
{"formula": "Sr3Au4Al7", "space_group": "C2/m", "property": "Bader charges", "method": {"name": "r²SCAN, with Bader's analysis of the density", "program": "our DFT code", "known_error": "In our tests on over 100 crystals, our DFT code's and VASP's mean charges of an element differed by 0.01 e in the median, and by about 0.3 e at most, in perchlorates, where our DFT code's match a calculation with all the electrons."}, "notes": ["Sites are numbered by element in the order of the structure's list, and are given only where an element's atoms differ by 0.05 e or more.", "A Bader charge is not an oxidation state: in a salt it's usually smaller, and in an alloy it also counts how the atoms share the space.", "Our own script averages the atoms' charges, and gives any maximum of the density on a bond between two like atoms of a non-metal or metalloid to those atoms.", "Electrons between the atoms, as in an electride, count as an atom's unless the density has a maximum there.", "The values leave out spin–orbit coupling."], "structure": {"cell": {"a": 16.396, "b": 4.41, "c": 10, "beta": 125.71}, "sites": [["Sr", "2a", 0, 0, 0], ["Sr", "4i", 0.3032, 0, 0.3063], ["Au", "4i", 0.1215, 0, 0.8425], ["Au", "4i", 0.3421, 0, 0.7098], ["Al", "2c", 0, 0, 0.5], ["Al", "4i", 0.1421, 0, 0.4157], ["Al", "4i", 0.3215, 0, 0.98], ["Al", "4i", 0.4997, 0, 0.7038]], "relaxed_in": "r²SCAN", "starting_structure": "a calculated one from the Alexandria database"}, "values": {"mean_charges_e": {"Sr": 1.34, "Au": -2.5, "Al": 0.85}, "charges_of_unlike_sites_e": {"Sr1": 1.41, "Sr2": 1.3, "Au1": -2.59, "Au2": -2.41, "Al1": 0.24, "Al2": 0.82, "Al3": 1.16, "Al4": 0.88}, "mean_basin_volumes_Å3": {"Sr": 17.9, "Au": 34.4, "Al": 14.6}}, "ground_state": {"method": "r²SCAN", "program": "our DFT code", "energy_above_hull_meV_per_atom": 58, "magnetic_order": "none"}, "run_times": {"this_property": ["Our DFT code, r²SCAN single point with Bader charges (14 atoms, 324 k-points): 20 s on 16 vCPUs (AMD EPYC)."]}}